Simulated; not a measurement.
{"formula": "ScZr3Ni8", "space_group": "R3m", "property": "relaxed structure and formation energy", "method": {"name": "r²SCAN", "program": "dft", "known_error": "On alloys and other crystals with few anions or none in our tests, it missed measured formation enthalpies by 0.05 eV per atom and volumes by 1.5% on average. Its competing phases and elements may have used any of our builds. Put on one zero, their energies agreed within 0.13 meV per atom in nine of ten, but about one magnetic run in fifty ended in another state."}, "notes": ["A learned potential took the relaxation's first steps, and DFT finished it. No distortion of lower symmetry was looked for, except any that an order of spins or orbitals brings, so the crystal may be unstable against one.", "The hull is built from a list of measured and predicted phases of these elements, in the same method. Most of those were relaxed by a learned potential and then loosely by DFT, which in a few left the potential's cell as it was.", "In our tests the cohesive energies of 22 transition metals missed by 0.4 eV per atom on average, and a compound carries its elements' errors in proportion.", "The states at the Fermi level are averaged over about 0.1 eV.", "A label such as Zr1 counts that element's sites, in the structure's order.", "The formation energy is relative to hcp Sc (ferromagnetic in r²SCAN, unlike the real metal; the moments lower that metal by about 40 meV per Sc atom), ω-Zr (lower in r²SCAN than its usual form) and ferromagnetic fcc Ni.", "Our list of phases has no other structure of this formula, so none was compared."], "values": {"formation_energy_eV_per_atom": -0.423, "energy_above_hull_meV_per_atom": 33, "cohesive_energy_eV_per_atom": 5.28, "band_gap_eV": 0.0, "states_at_fermi_level_per_eV_per_atom": 0.73, "unenhanced_sommerfeld_coefficient_mJ_per_K2_per_mol_of_atoms": 1.73, "density_g_per_cm3": 7.98, "volume_Å3_per_atom": 13.67, "magnetic_order": "none", "dimensions_of_bonding": 3, "is_polar": true, "nearest_neighbours_Å": {"Ni–Ni": 2.42, "Zr–Ni": 2.79, "Sc–Ni": 2.81}, "neighbours": {"Sc": "12 Ni (3 at 2.81, 3 at 2.85 and 6 at 2.91 Å) and 4 Zr (3 at 2.93 and 1 at 2.97 Å)", "Zr1": "12 Ni (6 at 2.80, 3 at 2.88 and 3 at 2.93 Å), 1 Sc at 2.97 Å and 3 Zr at 3.05 Å", "Zr2": "12 Ni (6 at 2.81, 3 at 2.87 and 3 at 2.92 Å) and 4 Zr (1 at 3.01 and 3 at 3.05 Å)", "Zr3": "12 Ni (3 at 2.79, 3 at 2.84 and 6 at 2.92 Å), 3 Sc at 2.93 Å and 1 Zr at 3.01 Å", "Ni1": "6 Ni (3 at 2.44 and 3 at 2.45 Å), 3 Zr at 2.84 Å and 3 Sc at 2.85 Å [icosahedron]", "Ni2": "6 Ni (3 at 2.43 and 3 at 2.44 Å) and 6 Zr (3 at 2.87 and 3 at 2.88 Å) [icosahedron]", "Ni3": "6 Ni (2 at 2.42, 2 at 2.44 and 2 at 2.46 Å), 4 Zr (1 at 2.79, 2 at 2.80 and 1 at 2.92 Å) and 2 Sc at 2.91 Å [icosahedron]", "Ni4": "6 Ni (2 at 2.42, 1 at 2.43 and 3 at 2.45 Å), 1 Sc at 2.81 Å and 5 Zr (2 at 2.81, 2 at 2.92 and 1 at 2.93 Å) [icosahedron]"}, "lowest_mixture_of_other_formulas": [{"formula": "ZrNi3", "space_group": "P6_3/mmc", "share_of_atoms": 0.5, "formation_energy_eV_per_atom": -0.441, "structure_is_from": "the Materials Project"}, {"formula": "ScNi2", "space_group": "Fd-3m", "share_of_atoms": 0.25, "formation_energy_eV_per_atom": -0.488, "structure_is_from": "the Materials Project"}, {"formula": "ZrNi", "space_group": "Cmcm", "share_of_atoms": 0.25, "formation_energy_eV_per_atom": -0.456, "structure_is_from": "the Materials Project"}], "energy_above_that_mixture_meV_per_atom": 33}, "structure": {"cell": {"a": 4.875, "c": 23.916}, "sites": [["Sc", "3a", 0, 0, 0], ["Zr", "3a", 0, 0, 0.1241], ["Zr", "3a", 0, 0, 0.5066], ["Zr", "3a", 0, 0, 0.6325], ["Ni", "3a", 0, 0, 0.3159], ["Ni", "3a", 0, 0, 0.8158], ["Ni", "9b", 0.1653, 0.8347, 0.3995], ["Ni", "9b", 0.1676, 0.8324, 0.8985]], "relaxed_in": "r²SCAN", "before_relaxation": {"source": "a calculated one from the Alexandria database", "space_group": "R3m", "cell": {"a": 4.92, "c": 24.157}, "sites": [["Sc", "3a", 0, 0, 0], ["Zr", "3a", 0, 0, 0.124], ["Zr", "3a", 0, 0, 0.5055], ["Zr", "3a", 0, 0, 0.631], ["Ni", "3a", 0, 0, 0.3153], ["Ni", "3a", 0, 0, 0.8152], ["Ni", "9b", 0.1655, 0.8345, 0.3989], ["Ni", "9b", 0.1674, 0.8326, 0.898]]}}, "notes_on_the_results": {"notes": ["The relaxed crystal is itself among the listed phases, one from Alexandria.", "No lower state came from starting with parallel or opposed spins."]}, "run_times": {"relaxation_and_ground_state": ["The learned potential PET-OMat, first guess at the structure, which DFT may not use (12 atoms): 11 s on 4 vCPUs (AMD EPYC).", "r²SCAN single point, 10 runs (12 atoms): from 14 s (64 k-points, spin-polarised) to 85 s (196 k-points, spin-polarised, light settings) on 4 vCPUs, summing to 9.5 min.", "r²SCAN single point, 2 runs (12 atoms, 196 k-points, spin-polarised, light settings): 15 to 36 s each on 16 vCPUs.", "r²SCAN relaxation (12 atoms, 256 k-points, 5 steps): 16 s on 16 vCPUs (Intel Xeon).", "r²SCAN single point with band energies (12 atoms, 256 k-points, bands at 154 k-points): 31 s on 16 vCPUs (Intel Xeon).", "Together these used 65 vCPU-minutes."]}}